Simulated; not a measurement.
{"formula": "Cs3As", "space_group": "P6_3cm", "property": "relaxed structure and ground state", "method": {"name": "vdW-DF-cx", "program": "VASP 6.6.1", "in_general": "The crystal is relaxed with density functional theory in VASP, a plane-wave PAW code, using vdW-DF-cx, a nonlocal van der Waals functional, with spin. DFT starts from a learned potential's guess (PET-MAD or PET-OMat) where that lies near the starting structure, and from the starting structure too where the guess goes far. A few collinear magnetic orders are tried wherever a moment survives, and the relaxation keeps the starting symmetry unless such an order lowers it. All this is at 0 K, for perfectly ordered crystals, without zero-point energy, spin–orbit coupling or a Hubbard U. VASP gives the energies, forces and stresses, and our own optimiser moves the atoms and the cell, with the stress corrected for the finite cutoff."}, "structure": {"cell": {"a": 10.6, "c": 11.044}, "sites": [["Cs", "2a", 0, 0, 0], ["Cs", "4b", "1/3", "2/3", 0.1504], ["Cs", "6c", 0.2872, 0, 0.2526], ["Cs", "6c", 0.3724, 0, 0.9225], ["As", "6c", 0.3267, 0, 0.5864]], "relaxed_in": "vdW-DF-cx", "starting_structure": "a measured one from the Crystallography Open Database", "before_relaxation": {"space_group": "P6_3cm", "cell": {"a": 10.783, "c": 11.147}, "sites": [["Cs", "2a", 0, 0, 0], ["Cs", "4b", "1/3", "2/3", 0.1258], ["Cs", "6c", 0.2957, 0, 0.2427], ["Cs", "6c", 0.3669, 0, 0.9112], ["As", "6c", 0.3284, 0, 0.5773]]}}, "values": {"volume_Å3_per_atom": 44.78, "density_g_per_cm3": 4.39, "formation_energy_eV_per_atom": -0.368, "band_gap_eV": 0.14, "least_direct_gap_eV": 0.16, "magnetic_order": "none"}, "measured": ["Measured at an unlisted temperature: a = 10.783 Å and c = 11.147 Å (Hirt and Deiseroth, Zeitschrift für Kristallographie - New Crystal Structures 218, 6, 2003; COD 8100296). The relaxed volume is 4.3% smaller. In the measured cell, the relaxed fractional coordinates put every atom within 0.15 Å of its measured place."], "notes_on_the_results": {"notes": ["Relaxed Cs₃As: space group P6_3cm, 24 atoms in the primitive cell, 44.78 Å³ per atom, 4.39 g/cm³", "Neighbours: Cs1 has 3 As at 3.59 Å [CsAs₃, with angles of 113°]. Cs2 has 3 As at 3.64 Å [CsAs₃, with angles of 116°]. Cs3 has 3 As (1 at 3.71 and 2 at 3.75 Å) and 1 Cs at 3.76 Å [CsAs₃, with angles of 106 and 122°; 1 more As at 4.48 Å]. Cs4 has 4 As (1 at 3.67, 1 at 3.74 and 2 at 4.15 Å) and 7 Cs at 3.76 to 4.19 Å [CsAs₄ tetrahedron, uneven bonds, angles 93 to 127°]. As has 10 Cs at 3.59 to 4.15 Å.", "Formation energy: −0.368 eV per atom, from bcc Cs (space group Im-3m) and grey As (space group R-3m).", "Magnetism: no moments survive from a start with parallel spins.", "Band gap (vdW-DF-cx): 0.14 eV, indirect, from a point near k = (0, 0, 0.33) to Γ. At their nearest, the two edges' k-points lie 0.19 Å⁻¹ apart. The least direct gap is 0.16 eV, at Γ. Here k is in the reciprocal axes of the conventional cell."]}, "run_times": {"this_calculation": ["VASP, vdW-DF-cx single point (24 atoms, 2×2×2 k-mesh, spin-polarised, light settings): 3.2 min on 32 vCPUs (AMD EPYC).", "The learned potential PET-OMat, finite-difference Hessian to precondition DFT's relaxation, 2 runs (24 atoms): 10 to 11 s each on 4 vCPUs (AMD EPYC).", "VASP, vdW-DF-cx relaxation, 2 runs (24 atoms, 3×3×3 k-mesh): 7.8 min (3 steps) and 14 min (5 steps) on 32 vCPUs (AMD EPYC).", "VASP, vdW-DF-cx single point with band energies (24 atoms, 3×3×3 k-mesh, bands at 59 k-points): 12 min on 32 vCPUs (Intel Xeon).", "Together these used 20 vCPU-hours."]}}